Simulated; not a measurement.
{"formula": "SrNb7O9", "space_group": "P4/mmm", "property": "electric field gradients and quadrupole couplings", "method": {"name": "r²SCAN", "program": "dft", "known_error": "In our tests on 74 crystals, 83 quadrupole couplings of various elements lay typically 10% from the measured ones, and within 25% four times in five, though small ones can be far off."}, "notes": ["The gradients are for atoms at rest. Vzz is the tensor's principal value of largest size. A coupling is the size of eQVzz/h, for the isotope's tabulated quadrupole moment Q (Stone, IAEA, INDC(NDS)-0833, 2021). A site's number counts its element's sites in the structure's order."], "caution": "Some of these results are doubtful; see the notes after them.", "structure": {"cell": {"a": 4.19, "c": 12.312}, "sites": [["Sr", "1a", 0, 0, 0], ["Nb", "1d", 0.5, 0.5, 0.5], ["Nb", "2h", 0.5, 0.5, 0.1658], ["Nb", "4i", 0, 0.5, 0.3266], ["O", "1c", 0.5, 0.5, 0], ["O", "2e", 0, 0.5, 0.5], ["O", "2g", 0, 0, 0.3329], ["O", "4i", 0, 0.5, 0.1557]], "relaxed_in": "r²SCAN", "starting_structure": "a guess, made by putting other elements into another crystal's structure, and relaxing or resizing it with learned potentials"}, "values": {"sites": {"Sr": {"Vzz_1e21_V_per_m2": 0.44, "asymmetry": 0.0, "isotope": "87Sr", "quadrupole_coupling_size_MHz": 3.26, "highest_NQR_line_MHz": 0.543}, "Nb1": {"Vzz_1e21_V_per_m2": -8.57, "asymmetry": 0.0, "Vzz_axis": "along c", "isotope": "93Nb", "quadrupole_coupling_size_MHz": 66.3, "highest_NQR_line_MHz": 11.1}, "Nb2": {"Vzz_1e21_V_per_m2": -13.7, "asymmetry": 0.0, "Vzz_axis": "along c (towards a neighbouring O)", "isotope": "93Nb", "quadrupole_coupling_size_MHz": 106, "highest_NQR_line_MHz": 17.6}, "Nb3": {"Vzz_1e21_V_per_m2": -14.6, "asymmetry": 0.16, "Vzz_axis": "at right angles to c", "isotope": "93Nb", "quadrupole_coupling_size_MHz": 113, "highest_NQR_line_MHz": 18.8}, "O1": {"Vzz_1e21_V_per_m2": 3.52, "asymmetry": 0.0, "isotope": "17O", "quadrupole_coupling_size_MHz": 2.18, "highest_NQR_line_MHz": 0.653}, "O2": {"Vzz_1e21_V_per_m2": -1.75, "asymmetry": 0.37, "isotope": "17O", "quadrupole_coupling_size_MHz": 1.08, "highest_NQR_line_MHz": 0.317}, "O3": {"Vzz_1e21_V_per_m2": -1.57, "asymmetry": 0.0, "isotope": "17O", "quadrupole_coupling_size_MHz": 0.97, "highest_NQR_line_MHz": 0.291}, "O4": {"Vzz_1e21_V_per_m2": 0.76, "asymmetry": 0.83, "isotope": "17O", "quadrupole_coupling_size_MHz": 0.469, "highest_NQR_line_MHz": 0.128}}}, "ground_state": {"method": "r²SCAN", "program": "dft", "energy_above_hull_meV_per_atom": 0, "magnetic_order": "none"}, "notes_on_the_results": {"notes": ["At Nb1, a coarser mesh of k-points changes the gradient by 8%.", "By Löwdin's projections, Nb1's d orbitals hold 3.86 electrons, and dxy + dx²−y² − (dxz + dyz)/2 − dz² is −0.84, with z along the axis of Vzz; Nb2's d orbitals hold 3.59 electrons, and dxy + dx²−y² − (dxz + dyz)/2 − dz² is −0.55, with z along the axis of Vzz; Nb3's d orbitals hold 3.88 electrons, and dxy + dx²−y² − (dxz + dyz)/2 − dz² is −0.95, with z along the axis of Vzz. These counts move charge from anions to cations, so they compare only between sites with like neighbours, and to about 0.03 electron. A positive imbalance makes Vzz more positive, but uneven p orbitals, which aren't counted, often outweigh it.", "At Sr, O1, O2, O3 and O4, a coarser mesh of k-points may change the gradient by up to a quarter, or by 0.04 × 10²¹ V/m² where it is small.", "Where the asymmetry is near 1, Vzz's sign and axis say little."]}, "run_times": {"this_property": ["r²SCAN single point with electric field gradients (17 atoms, 864 k-points): 11 s on 16 vCPUs (AMD EPYC).", "r²SCAN single point with electric field gradients (17 atoms, 392 k-points): 16 s on 4 vCPUs (AMD EPYC).", "r²SCAN single point (17 atoms, 392 k-points): 26 s on 4 vCPUs (AMD EPYC).", "Together these used 5.7 vCPU-minutes."]}}